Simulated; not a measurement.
{"formula": "La2ScAlO6", "space_group": "P2_1/c", "property": "point defect", "of": {"defect": "La on Sc's site"}, "method": {"name": "HSE06 supercell at one k-point, with the atoms held where r²SCAN left them after a search in PBEsol, and corrected for its size", "program": "VASP 6.6.1, with our DFT code for the band gap and the permittivities, and pydefect 0.10.1 for the correction", "known_error": "This sort of defect wasn't checked systematically, but donors' levels deeper than 0.1 eV were 0.3 eV from measured ones on average, and anion vacancies' 0.5 eV; it binds localised holes less deeply than our study in r²SCAN, by up to 2 eV in the widest gaps."}, "notes": ["Charges from +4 to −2 were calculated, in a supercell of 80 atoms whose images lie 11.1 Å apart. There, at one mean-value k-point, away from Γ, VASP relaxed 22 defect structures with PBEsol, and then, with r²SCAN, the best at each charge that the defect held. A relaxation stops, often at its first step in the second functional, once it is predicted to gain under 4 meV more in the first or 8 meV in the second, and that gain is counted. One that runs out of steps may have up to 50 meV left. The size correction (after Kumagai and Oba) uses a static permittivity of 26 to 30 by axis.", "An electron that might trap itself beside it wasn't sought. This La has no valence electron left to give once the defect's charge is 0, so at +2 the further holes are on the host's atoms. Only the nearest neighbours are listed, so longer bonds may be left out.", "The remaining notes are on the crystal's structure and ground state.", "The gap in r²SCAN is typically 20 to 30% too narrow, by our tests."], "caution": "Some of these results are doubtful; see the notes after them.", "values": {"host_band_gap_eV": 5.91, "stable_charges": [2, 1, 0], "transition_levels": [{"charges": "+2/+1", "above_valence_band_eV": 0.11, "below_conduction_band_eV": 5.79}, {"charges": "+1/0", "above_valence_band_eV": 0.51, "below_conduction_band_eV": 5.4}]}, "structure": {"cell": {"a": 5.555, "b": 5.548, "c": 9.593, "beta": 125.12}, "sites": [["La", "4e", 0.257, 0.0227, 0.7509], ["Sc", "2a", 0, 0, 0], ["Al", "2d", 0.5, 0, 0.5], ["O", "4e", 0.1869, 0.0118, 0.2605], ["O", "4e", 0.2743, 0.7136, 0.0391], ["O", "4e", 0.3273, 0.2322, 0.0394]], "relaxed_in": "r²SCAN", "starting_structure": "a calculated one from the Alexandria database"}, "ground_state": {"method": "r²SCAN", "program": "our DFT code", "energy_above_hull_meV_per_atom": 17, "magnetic_order": "none"}, "notes_on_the_results": {"notes": ["VASP then ran HSE06 on three of the defect's structures and on the perfect cell, with the atoms held. Those are the states that were stable in r²SCAN or might become so, with any other spin that lay lowest in PBEsol but that neither of the two could hold, and the hybrid hasn't tested any other charge. The valence-band top is the perfect cell's highest level, moved by r²SCAN's step from its k-point to the true top, and the gap of 5.9 eV is HSE06's by our DFT code.", "As the Fermi level rises through the gap, the defect's charge goes from +2 to +1, then 0. (+2/+1) lies 0.11 eV above the valence-band top and 5.79 eV below the conduction-band bottom. (+1/0) lies 0.51 eV above the valence-band top and 5.40 eV below the conduction-band bottom. No negative state was found to be stable in the gap.", "Counting from the valence-band top, the study from r²SCAN's energies, in the same gap, has (+1/0) at 0.80 eV. That study's energy at a charge of +1 isn't plain r²SCAN's, whose self-interaction tends to spread a carrier. The trapped hole's energy is taken from its orbital, as calculated in the same structure without that carrier.", "At a charge of 0, it has 6 O at 2.28 Å, where Sc had 6 O at 2.08 Å. At a charge of +1, with one unpaired electron and 85% of the atoms' spin on two O, it has 6 O at 2.25 to 2.32 Å, where Sc had 6 O at 2.08 Å. At a charge of +2, it has 6 O at 2.16 to 2.43 Å, where Sc had 6 O at 2.08 Å, and one O atom has moved 1.5 Å off its site, and two O have formed a bond of 1.50 Å.", "At a charge of +2, HSE06 leaves a force of 1.0 eV/Å, net of any in the perfect cell, on an atom, so that state might gain up to some tenths of an eV by relaxing. With self-interaction taken out, the study in r²SCAN traps a hole 0.80 eV from the valence-band top, at a charge of +1. Methods can differ by half an eV or more on such a carrier, even on one structure.", "Where La has a partly filled d or f shell, its levels are less sure, since its structures and spins come from semilocal functionals, and a hybrid too can misplace such a shell. Much of the conduction-band bottom lies on La, whose 4f levels r²SCAN misplaces, so the defect's levels are less sure than usual. That near the valence-band top, and at so high a charge, (+2/+1) may not lie in the gap at all, given the error of the correction for the cell's size.", "In the study in r²SCAN, the last hole at a charge of +2 is bound hardly more deeply, if at all, than one that traps itself in the perfect crystal, which gains at least 0.32 eV with its self-interaction avoided. So it may belong or pass to the host, and that charge may not be stable. HSE06 often makes so wide a gap too narrow, by a few tenths of an eV or, in the widest, by over 2 eV, so levels may lie further from one edge or both than is given, and one just inside the true gap may be missed."]}, "run_times": {"this_property": ["Our DFT code, r²SCAN single point (20 atoms, 36 k-points): 9 s on 4 vCPUs (Intel Xeon).", "Our DFT code, HSE06 single point with band energies (20 atoms, 24 k-points, bands at 4 k-points): 1.7 min on 16 vCPUs (AMD EPYC).", "Our DFT code, r²SCAN single point with band energies (20 atoms, 72 k-points, bands at 4 k-points): 17 s on 4 vCPUs (Intel Xeon).", "Our DFT code, r²SCAN DFPT Γ-point phonons, permittivity and Born charges with their ground state (20 atoms, 36 k-points, further k-points of its own for the field's response): 44 s on 16 vCPUs (AMD EPYC).", "pydefect, finite-size charge corrections, 26 runs: 2 to 4 s each on 4 vCPUs, summing to 63 s.", "Its runs, timed or not, include those on the perfect crystal, and the semilocal search for the defect's structures."]}}